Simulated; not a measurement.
{"formula": "NiSO4", "space_group": "Cmcm", "property": "magnetic ground state among collinear orders", "method": {"name": "r²SCAN+U (U = 2.4 eV on Ni)", "program": "dft", "known_error": "On oxides and halides with a U in our tests, it told rightly whether a magnet has a net moment or is an antiferromagnet in 158 of 184, missed measured ordered moments by 0.3 μB on average, and gave an order to 10 of 11 that really have none."}, "notes": ["The moments are spins alone, and a site's is that within a sphere whose radius is about 0.4 of its atom's shortest bond.", "A label such as O2 counts that element's sites, in the structure's order.", "In our tests on oxides of divalent Mn or Ni, the gap in r²SCAN with a U was mostly too narrow, by up to 1.8 eV."], "caution": "Some of these results are doubtful; see the notes after them.", "values": {"magnetic_order": "antiferromagnetic", "kind_of_order_is_decided_in_this_method": true, "net_moment_μB_per_formula_unit": 0.0, "site_moments_μB": {"Ni": [1.73, -1.73], "O2": [0.05, -0.05]}, "list_of_orders": [{"order": "the ground state's order (spins opposed in none of the Ni–Ni pairs at 3.16 Å and all at 4.71 Å)", "energy_meV_per_magnetic_atom": -9.9}, {"order": "spins opposed in all of the Ni–Ni pairs at 3.16 Å and none at 4.71 Å", "energy_meV_per_magnetic_atom": -7.5}, {"order": "spins opposed in none of the Ni–Ni pairs at 3.16 Å and half at 4.71 Å", "energy_meV_per_magnetic_atom": -7.1}, {"order": "spins opposed in half of the Ni–Ni pairs at 3.16 Å and half at 4.71 Å", "energy_meV_per_magnetic_atom": -6.6}, {"order": "parallel spins", "energy_meV_per_magnetic_atom": 0}]}, "structure": {"cell": {"a": 5.171, "b": 7.864, "c": 6.323}, "sites": [["Ni", "4a", 0, 0, 0], ["S", "4c", 0, 0.3516, 0.25], ["O", "8f", 0, 0.2516, 0.0564], ["O", "8g", 0.2352, 0.465, 0.25]], "relaxed_in": "r²SCAN+U (U = 2.4 eV on Ni)", "starting_structure": "a measured one from the Crystallography Open Database"}, "measured": ["The measured magnetic order is antiferromagnetic (Frazer and Brown, Physical Review, 1962).", "A real order can be non-collinear, or repeat over a longer distance than any of the few arrangements that are calculated."], "ground_state": {"method": "r²SCAN+U", "program": "dft", "energy_above_hull_meV_per_atom": 0}, "notes_on_the_results": {"notes": ["By their coarse meshes of k-points, the list's energies can be several meV off.", "Spins are parallel out to 3.16 Å, and opposed in all of the Ni–Ni pairs at 4.71 Å and in none at 5.17 Å. The spins form alternating (010) layers, 3.9 Å apart.", "This is the lowest state found from ten collinear starts. The list's distances and energies, per Ni, are from rougher runs with fewer k-points, on the structure relaxed from parallel spins. With the full k-points, and relaxed only where that promised a gain, this state lies 9.8 meV per Ni below parallel spins. The list leaves out further states, from −5.9 up."]}}